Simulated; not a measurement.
{"material": "amorphous SiO₂/largely crystalline HfO₂ with an oxide layer of 75% Ce and 25% Gd", "family": "dipole layers between amorphous silica and largely crystalline hafnia", "design": {"dopant": "Ce", "codopant": "Gd", "share": 25}, "added_cations_1e14_per_cm2": {"Ce": 5.44, "Gd": 1.81}, "method": "Learned potentials made this structure. NEP89 quenched the two films, and PET-MAD relaxed them, and then, with every mass set to 25 u, melted the middle of the stack at 5000 K, held it at 3200 K for 4.5 ps, cooled it to 1400 K in 9 ps and then to 100 K, and relaxed it. r²SCAN in VASP at 420 eV (PAW, Γ point, dipole correction) then relaxed it for up to 12 steps, towards 0.12 eV/Å. Atoms tagged 0 stayed where the potentials put them, and those tagged 2 moved as one body. A threshold shift is the vacuum step of a blank, which is the same stack with a layer of HfO₂, less this stack's. The learned potential is poor for open 4f shells, so it melted Y in place of Gd, and only the DFT relaxation tells the two apart. There Gd is trivalent, with its 4f electrons held in the core, so their levels are left out of the gap. Our DFT code has no PAW file of Eu, Gd or Yb with 4f in the core, so VASP calculated these cells. The undoped ones are our DFT code's.", "check_against_measurements": "This method missed its check: for six elements, differences between mean shifts were 0.32 V off, where 0.25 was allowed and predicting no change gives 0.44. That supports a large change's direction, and not its size. The other quantities are unchecked. No measured shift was compared for Ce. Measured with Gd alone, in other stacks: about −0.35 V from a cap of unknown dose, though +0.11 V without the gate's silicon overlayer (Caraveo-Frescas et al., Applied Physics Letters, 2012).", "limits": "There is no silicon channel, gate metal or fixed charge, and the layer was put at the interface by hand. The potentials have no explicit long-range electrostatics. PET-MAD's energies favour large dipoles more than r²SCAN's do, so it probably exaggerates differences between layers. The slab's free faces can set its gap. The melt's height is fixed by an assumed volume for each oxide, which the added thickness mostly repeats.", "note": "This is one small glass. Its step scatters from glass to glass by 0.6 to 1.2 V, depending on the layer, so only the mean of many is a prediction. A state's shares are of its weight inside VASP's PAW spheres, and another division would give other shares.", "zero_of_the_shifts": "The blank only adds HfO₂ to HfO₂, which should shift nothing, yet its vacuum step lies 0.26 ± 0.05 V from that of the stack with no layer, for an unknown cause. So the zero of these shifts is unsure by about that much, and those from the blank were mostly more negative than the measured ones.", "threshold_shift_of_all_cells_V": {"mean": -0.508, "standard_error": 0.065, "cells": 121, "mean_from_the_stack_with_no_layer": -0.233}, "left_out_of_the_mean_because": "the gap was under 0.2 eV", "r2SCAN": {"vacuum_step_hafnia_less_silica_eV": 0.478, "slab_gap_eV": 0.184, "highest_filled_state_shares": {"O": 0.86, "Si": 0.0, "Hf": 0.06, "Ce": 0.01, "Gd": 0.08}, "lowest_empty_state_shares": {"O": 0.01, "Si": 0.0, "Hf": 0.0, "Ce": 0.99, "Gd": 0.0}, "threshold_shift_V": -2.086, "largest_force_left_eV_per_angstrom": 0.273, "dopants": {"Ce": {"effective_coordination_number": 3.4, "oxygen_bond_angstrom": 2.105, "share_of_its_oxygens_on_Si": 0.5, "share_of_its_oxygens_on_Hf": 0.28}, "Gd": {"effective_coordination_number": 5.18, "oxygen_bond_angstrom": 2.271, "share_of_its_oxygens_on_Si": 0.2, "share_of_its_oxygens_on_Hf": 0.9}}, "Si_O_Si_bridges": 38, "oxygens_on_one_Si": 20, "O_O_bonds": 0}, "structure_from_the_learned_potentials": {"cell_angstrom": [10.5, 10.5, 29.0], "elements": "O O O Si O Si O Si O O O Si Si O Si O Si O O Si O O O Si Si O O O Si Si O Si O Si O Si O Si O Si O O Si O Si O O O O Si O O O O O O O O O O Si O Si O Si O O O O O Si O Hf Hf O Hf O O O O O O Hf O Hf Hf O Hf O Hf O O O O O Hf Hf Hf O O Hf O Hf O O O O Hf Hf O O O Hf O O O Hf O O Hf O O O Hf O O O O O O Hf O Hf O O O Hf O O Hf O O Hf O O O O O Ce O O Ce O Ce O Ce Gd O Gd O O O O Ce O O Ce", "tags": "11101001101000111110100100000011100101010110010010110101001111001000111022211212212212111122111211121212112121212212112221222121211121221212122111111111111111111111111", "positions_angstrom": [[2.393, 6.027, 9.742], [1.436, 7.898, 11.609], [4.695, 0.162, 9.658], [3.048, 6.274, 8.293], [5.62, 6.176, 10.018], [3.704, 4.766, 5.828], [3.866, 1.414, 7.338], [6.549, 9.43, 15.836], [2.279, 3.334, 12.879], [5.513, 8.206, 5.213], [5.721, 3.988, 16.392], [8.765, 9.824, 6.146], [5.03, 0.634, 8.155], [2.208, 0.648, 5.389], [3.106, 3.288, 11.51], [8.329, 1.695, 13.027], [5.682, 7.279, 8.844], [8.287, 7.165, 11.061], [8.492, 1.283, 9.696], [8.962, 6.721, 6.337], [7.88, 9.826, 11.2], [8.94, 5.704, 7.617], [10.147, 10.12, 5.301], [1.603, 2.382, 14.0], [7.987, 1.631, 8.132], [7.657, 6.452, 5.366], [0.04, 3.918, 8.774], [5.44, 9.821, 7.263], [5.764, 9.775, 5.656], [8.961, 4.293, 8.413], [3.354, 9.716, 11.924], [7.221, 8.354, 10.908], [0.506, 1.52, 8.955], [3.611, 1.467, 5.738], [2.461, 5.691, 5.225], [0.237, 7.556, 19.205], [8.666, 0.412, 7.335], [5.71, 7.768, 13.516], [1.766, 6.825, 7.472], [0.866, 10.455, 8.868], [6.324, 6.992, 7.41], [8.196, 4.563, 9.779], [3.457, 0.263, 10.722], [6.371, 1.542, 8.205], [6.106, 6.777, 5.805], [2.175, 10.38, 9.794], [8.414, 3.063, 7.483], [5.112, 5.533, 5.402], [5.954, 8.221, 11.926], [1.471, 6.856, 5.863], [6.564, 8.506, 9.43], [10.07, 9.618, 9.46], [4.819, 0.511, 5.061], [3.782, 1.76, 11.355], [8.879, 8.308, 6.742], [6.398, 2.955, 11.415], [3.632, 4.993, 7.448], [3.628, 3.132, 5.415], [1.851, 0.843, 13.608], [10.189, 2.734, 11.265], [9.204, 0.045, 10.546], [7.333, 9.456, 18.339], [1.202, 9.896, 5.808], [1.726, 8.403, 5.328], [9.415, 2.891, 12.726], [1.096, 9.805, 7.412], [4.09, 7.516, 8.491], [7.354, 10.024, 5.329], [0.391, 5.371, 11.587], [2.093, 3.227, 10.231], [0.567, 2.863, 9.906], [10.402, 6.494, 5.595], [4.198, 9.342, 23.505], [9.454, 9.337, 23.517], [5.344, 0.589, 23.939], [3.223, 9.412, 19.716], [10.303, 0.085, 11.733], [0.418, 2.337, 22.12], [2.173, 9.778, 18.102], [5.67, 5.841, 22.12], [5.34, 4.092, 23.934], [4.422, 4.005, 19.929], [4.194, 5.838, 23.504], [8.2, 2.337, 21.934], [5.894, 0.531, 18.618], [1.536, 0.589, 22.402], [7.107, 4.058, 20.22], [0.763, 0.637, 18.386], [5.366, 1.969, 14.038], [8.532, 5.766, 19.848], [0.421, 9.339, 22.122], [8.196, 5.841, 21.933], [1.819, 0.614, 20.304], [9.614, 4.078, 20.004], [1.888, 4.042, 20.296], [1.53, 7.588, 22.398], [5.905, 4.083, 18.493], [3.223, 2.321, 19.823], [4.948, 5.862, 18.338], [2.904, 0.594, 23.878], [1.261, 9.665, 12.753], [0.098, 7.583, 23.932], [3.326, 5.76, 19.7], [5.34, 7.589, 23.935], [7.292, 2.212, 18.188], [7.136, 0.602, 20.307], [8.158, 0.589, 23.895], [5.846, 7.652, 18.564], [4.195, 2.338, 23.507], [4.395, 0.621, 20.056], [2.943, 5.836, 21.915], [10.236, 8.798, 18.238], [1.532, 4.087, 22.4], [2.949, 9.35, 21.917], [8.133, 9.863, 15.624], [5.676, 9.342, 22.125], [8.586, 2.346, 19.773], [10.493, 2.735, 13.963], [2.901, 4.09, 23.873], [9.452, 2.335, 23.517], [0.415, 5.836, 22.117], [1.64, 7.66, 20.038], [8.155, 7.59, 23.89], [6.786, 4.09, 22.416], [0.097, 4.086, 23.934], [4.722, 2.259, 18.141], [2.948, 2.337, 21.916], [8.565, 4.276, 12.76], [2.901, 7.591, 23.868], [9.675, 0.526, 19.795], [8.515, 9.395, 19.883], [7.436, 5.671, 18.147], [9.45, 5.835, 23.516], [7.057, 7.546, 20.218], [8.154, 4.088, 23.89], [8.204, 9.347, 21.934], [9.887, 8.96, 16.007], [0.102, 0.586, 23.937], [9.86, 2.37, 18.086], [6.79, 0.59, 22.419], [6.3, 7.945, 16.49], [5.674, 2.339, 22.126], [6.785, 7.59, 22.417], [9.566, 7.647, 20.363], [4.227, 7.607, 19.97], [9.133, 7.102, 15.909], [8.624, 3.943, 15.887], [2.34, 2.721, 15.395], [4.423, 2.404, 15.907], [5.988, 9.192, 14.279], [4.146, 7.303, 13.463], [7.656, 5.684, 15.776], [4.788, 9.35, 18.347], [3.465, 6.831, 11.526], [10.219, 6.159, 18.579], [0.035, 6.646, 10.376], [0.745, 4.16, 18.393], [2.299, 5.582, 18.11], [8.689, 1.817, 16.327], [10.389, 0.383, 16.534], [5.904, 0.34, 16.427], [0.457, 8.916, 14.36], [2.006, 2.242, 18.23], [6.315, 1.217, 12.432], [6.643, 6.466, 13.749], [4.04, 4.602, 11.563], [6.965, 4.994, 11.531]]}, "structure_after_r2SCAN": {"cell_angstrom": [10.5, 10.5, 29.0], "elements": "O O O Si O Si O Si O O O Si Si O Si O Si O O Si O O O Si Si O O O Si Si O Si O Si O Si O Si O Si O O Si O Si O O O O Si O O O O O O O O O O Si O Si O Si O O O O O Si O Hf Hf O Hf O O O O O O Hf O Hf Hf O Hf O Hf O O O O O Hf Hf Hf O O Hf O Hf O O O O Hf Hf O O O Hf O O O Hf O O Hf O O O Hf O O O O O O Hf O Hf O O O Hf O O Hf O O Hf O O O O O Ce O O Ce O Ce O Ce Gd O Gd O O O O Ce O O Ce", "tags": "11101001101000111110100100000011100101010110010010110101001111001000111022211212212212111122111211121212112121212212112221222121211121221212122111111111111111111111111", "positions_angstrom": [[2.402, 5.965, 9.726], [1.468, 7.852, 11.501], [4.694, 0.132, 9.645], [3.048, 6.274, 8.293], [5.588, 6.109, 9.987], [3.704, 4.766, 5.828], [3.866, 1.414, 7.338], [6.714, 9.06, 15.796], [2.243, 3.226, 12.857], [5.513, 8.206, 5.213], [5.709, 3.527, 16.277], [8.765, 9.824, 6.146], [5.03, 0.634, 8.155], [2.208, 0.648, 5.389], [3.089, 3.224, 11.506], [8.297, 1.575, 12.848], [5.674, 7.241, 8.845], [8.316, 7.118, 11.033], [8.48, 1.255, 9.701], [8.962, 6.721, 6.337], [7.88, 9.762, 11.195], [8.94, 5.704, 7.617], [10.147, 10.12, 5.301], [1.587, 2.275, 13.993], [7.987, 1.631, 8.132], [7.657, 6.452, 5.366], [0.04, 3.918, 8.774], [5.44, 9.821, 7.263], [5.764, 9.775, 5.656], [8.961, 4.293, 8.413], [3.4, 9.634, 11.892], [7.232, 8.29, 10.901], [0.509, 1.513, 8.923], [3.611, 1.467, 5.738], [2.461, 5.691, 5.225], [0.375, 7.128, 19.035], [8.666, 0.412, 7.335], [5.737, 7.559, 13.46], [1.766, 6.825, 7.472], [0.848, 10.443, 8.868], [6.324, 6.992, 7.41], [8.212, 4.557, 9.785], [3.454, 0.206, 10.708], [6.371, 1.542, 8.205], [6.106, 6.777, 5.805], [2.151, 10.354, 9.808], [8.414, 3.063, 7.483], [5.112, 5.533, 5.402], [5.951, 8.084, 11.886], [1.471, 6.856, 5.863], [6.562, 8.46, 9.433], [10.05, 9.61, 9.45], [4.819, 0.511, 5.061], [3.754, 1.701, 11.341], [8.879, 8.308, 6.742], [6.319, 2.898, 11.389], [3.632, 4.993, 7.448], [3.628, 3.132, 5.415], [1.913, 0.73, 13.638], [10.191, 2.701, 11.222], [9.201, 0.023, 10.566], [7.466, 9.04, 18.164], [1.202, 9.896, 5.808], [1.726, 8.403, 5.328], [9.395, 2.788, 12.676], [1.096, 9.805, 7.412], [4.09, 7.516, 8.491], [7.354, 10.024, 5.329], [0.534, 5.319, 11.629], [2.105, 3.202, 10.205], [0.577, 2.846, 9.88], [10.402, 6.494, 5.595], [4.343, 8.902, 23.323], [9.6, 8.898, 23.336], [5.49, 0.149, 23.757], [3.35, 8.982, 19.55], [10.32, 0.021, 11.738], [0.564, 1.897, 21.939], [2.301, 9.343, 17.932], [5.815, 5.401, 21.938], [5.486, 3.652, 23.753], [4.582, 3.57, 19.791], [4.339, 5.399, 23.323], [8.346, 1.898, 21.752], [6.032, 0.106, 18.518], [1.681, 0.149, 22.221], [7.269, 3.647, 20.062], [0.908, 0.213, 18.239], [5.297, 1.674, 14.004], [8.69, 5.328, 19.691], [0.567, 8.899, 21.94], [8.341, 5.401, 21.752], [1.957, 0.191, 20.118], [9.764, 3.65, 19.817], [2.048, 3.599, 20.091], [1.676, 7.148, 22.217], [6.052, 3.649, 18.388], [3.36, 1.893, 19.682], [5.121, 5.428, 18.22], [3.05, 0.154, 23.696], [1.316, 9.604, 12.708], [0.243, 7.144, 23.751], [3.478, 5.322, 19.548], [5.486, 7.15, 23.754], [7.409, 1.814, 18.094], [7.289, 0.154, 20.144], [8.304, 0.15, 23.714], [5.962, 7.232, 18.442], [4.34, 1.899, 23.325], [4.525, 0.188, 19.909], [3.089, 5.396, 21.734], [10.364, 8.359, 18.052], [1.677, 3.647, 22.218], [3.095, 8.91, 21.736], [8.292, 9.44, 15.508], [5.821, 8.902, 21.944], [8.751, 1.918, 19.64], [10.47, 2.535, 13.886], [3.046, 3.651, 23.692], [9.598, 1.895, 23.335], [0.561, 5.396, 21.935], [1.779, 7.239, 19.863], [8.301, 7.15, 23.709], [6.931, 3.65, 22.234], [0.243, 3.646, 23.753], [4.861, 1.833, 18.054], [3.093, 1.897, 21.735], [8.554, 4.181, 12.762], [3.047, 7.151, 23.686], [9.811, 0.076, 19.624], [8.647, 8.958, 19.725], [7.59, 5.221, 17.974], [9.595, 5.396, 23.334], [7.207, 7.118, 20.033], [8.3, 3.649, 23.708], [8.35, 8.907, 21.753], [10.049, 8.573, 15.885], [0.247, 0.146, 23.756], [9.996, 1.908, 17.943], [6.935, 0.151, 22.238], [6.427, 7.541, 16.358], [5.82, 1.9, 21.945], [6.93, 7.15, 22.235], [9.707, 7.219, 20.192], [4.364, 7.181, 19.802], [9.28, 6.737, 15.699], [8.626, 3.533, 15.767], [2.261, 2.694, 15.394], [4.316, 2.036, 15.951], [6.073, 8.922, 14.255], [4.153, 7.147, 13.423], [7.761, 5.34, 15.674], [4.927, 8.937, 18.205], [3.432, 6.75, 11.505], [10.355, 5.736, 18.4], [0.004, 6.551, 10.418], [0.9, 3.726, 18.151], [2.492, 5.163, 17.936], [8.72, 1.385, 16.233], [10.523, -0.029, 16.385], [6.098, -0.012, 16.35], [0.588, 8.654, 14.202], [2.212, 1.77, 18.022], [6.247, 1.104, 12.386], [6.624, 6.211, 13.58], [4.013, 4.552, 11.586], [6.911, 4.895, 11.535]]}, "run_times": ["melt and quench of 2 cells with the learned potential PET-MAD, 64 runs (167 atoms): 2,707 to 6,148 s each on 4 vCPUs (AMD EPYC, Intel Xeon).", "r²SCAN relaxation in VASP, 127 runs (167 atoms): 1,610 to 22,745 s each on 16 vCPUs (AMD EPYC, Intel Xeon).", "HSE06 single point in VASP, 4 runs (167 atoms): 1,684 to 2,945 s each on 16 vCPUs (AMD EPYC, Intel Xeon).", "r²SCAN relaxation in VASP, with no result as it passed its time limit: 24,004 s on 16 vCPUs (Intel Xeon)."]}